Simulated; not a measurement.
{"formula": "Cs2CeSnSe4", "space_group": "P2/m", "property": "refractive index and optical absorption", "method": {"name": "r²SCAN+rVV10 by independent particles, moved to HSE06's gap, without excitons, local fields, phonons or spin–orbit coupling", "program": "dft", "known_error": "In our tests on 54 crystals with direct gaps over 1.2 eV, it missed the refractive index measured below the gap by 3% on average, while Abbe numbers were about a quarter too high, and absorption near the edge was often only half the measured."}, "notes": ["The onsets share the error of HSE06's gap. In our three tests on gaps that end in an empty f level, HSE06 without spin–orbit coupling lay 0 to 1.1 eV above the measured optical gap.", "Coordinates of k are in the reciprocal axes of the conventional cell.", "The remaining notes are on the crystal's structure and ground state.", "r²SCAN leaves the 4f electron of trivalent Ce at the Fermi level, which can make an insulator a metal. A partly filled 4f shell has several states in r²SCAN, and a calculation can end in one that is up to 0.1 eV per atom above the lowest.", "The ground state's two gaps alone don't show whether spin–orbit coupling has inverted the bands.", "With spin–orbit coupling a gap in r²SCAN+rVV10 is usually too narrow, unless the bands are inverted, so it needn't be nearer the real one than the gap without."], "caution": "Some of these results are doubtful; see the notes after them.", "values": {"refractive_index_at_long_wavelengths": 2.8, "electronic_permittivity": 7.82, "refractive_index_at_589_nm": 2.82, "refractive_index_at_589_nm_by_polarisation": {"nearly perpendicular to the bc plane": 2.61, "at 8° from c": 2.7, "along b": 3.11}, "birefringence_at_long_wavelengths": 0.687, "birefringence_at_589_nm": 0.5, "abbe_number": null, "onset_of_direct_absorption_at_1_per_μm_eV": 0.95, "onset_above_band_gap_eV": 0.16, "onset_of_direct_absorption_at_10_per_μm_eV": 1.35, "direct_absorption_at_589_nm_per_μm": 2.9, "efficiency_of_an_ideal_solar_cell_0.5_μm_thick_by_direct_absorption_percent": 22.6}, "structure": {"cell": {"a": 7.569, "b": 4.33, "c": 8.55, "beta": 106.51}, "sites": [["Cs", "1a", 0, 0, 0], ["Cs", "1e", 0.5, 0.5, 0], ["Ce", "1f", 0, 0.5, 0.5], ["Sn", "1g", 0.5, 0, 0.5], ["Se", "2m", 0.2203, 0, 0.6859], ["Se", "2n", 0.2558, 0.5, 0.3132]], "relaxed_in": "r²SCAN+rVV10", "starting_structure": "a calculated one from the Alexandria database"}, "ground_state": {"method": "r²SCAN+rVV10", "program": "dft", "energy_above_hull_meV_per_atom": 72, "magnetic_order": "none"}, "notes_on_the_results": {"notes": ["Every transition is moved up by 0.51 eV, which makes the least direct gap 0.79 eV, as in HSE06. That is also its band gap.", "The transition across r²SCAN+rVV10's least direct gap, at the zone-boundary point k = (0, 0.5, 0.5), is forbidden or nearly so: its Kane energy 2|p|²/m is under 0.01 eV. The first transition at that point whose mean Kane energy is 1 eV or more lies 2.51 eV higher.", "Some polarisation reaches 1 per μm at 0.92 eV, and at 1.36 eV all of them do, a spread of 0.43 eV. The first polarisation lies along b and the last perpendicular to the ab plane, 90° apart.", "Up to 8 eV, the mean ε₂, smoothed by 0.1 eV, has peaks of 5.5 at 1.4 eV, 3.4 at 2.6 eV, 8.2 at 4.5 eV and 8.1 at 5.5 eV.", "Light of 589 nm lies above the direct gap, so the index there is the real part of a complex one, which we haven't tested and which can change fast with the wavelength. The mean index rises by 0.5230 from 656 to 486 nm, for an Abbe number of 3.5, which doesn't count, since the crystal absorbs at or near those wavelengths.", "Sunlight (AM1.5G) offers 55.2 mA/cm² above the band gap of 0.79 eV, of which a film 500 nm thick on a mirror, with no reflection at its front, absorbs 48.9. With only the radiative loss of a perfect absorber with that gap, a film's efficiency would be 22.6%. That is as uncertain as the absorption near the edge.", "The shift exceeds the gap that it corrects, so the strength of the absorption near the edge is uncertain. r²SCAN+rVV10 misplaces the f levels of Ce, so the transitions from or to them are unreliable.", "Spin–orbit coupling, which is left out, narrows the least direct gap by 0.07 eV, and may move the onsets by as much.", "The remaining notes are on the crystal's structure and ground state.", "In r²SCAN+rVV10, a gap as narrow as this crystal's is often half the real one, or less.", "Its Ce comes out tetravalent, with no moment, which is doubtful in a compound without N, O, F or Cl: in our tests Ce was trivalent in all 30 such compounds that had a gap and a measured structure, though most of their formulas ask for that. So the real crystal, if it exists, may have moments on Ce, and then a narrower gap or none, whatever the method's usual error."]}, "run_times": {"this_property": ["HSE06 single point with band energies, 2 runs (8 atoms, 72 k-points): 4.0 min (bands at 5 k-points) and 5.7 min (bands at 7 k-points) on 16 vCPUs.", "HSE06 single point (8 atoms, 72 k-points): 3.5 min on 16 vCPUs (Intel Xeon).", "r²SCAN+rVV10 single point with independent-particle optics (8 atoms, 120 k-points, 60-point k-mesh for the optics, 113 bands, k·p interpolation between the k-points): 58 s on 4 vCPUs (AMD EPYC).", "r²SCAN+rVV10 single point with independent-particle optics (8 atoms, 120 k-points, 1 k-point for the optics, 24 empty bands): 40 s on 4 vCPUs (AMD EPYC).", "Together these used 3.6 vCPU-hours."]}}